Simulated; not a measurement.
{"material": "amorphous SiO₂/largely crystalline HfO₂ with an oxide layer of Tb", "family": "dipole layers between amorphous silica and largely crystalline hafnia", "design": {"dopant": "Tb", "codopant": null, "share": 50}, "added_cations_1e14_per_cm2": {"Tb": 7.26}, "method": "Learned potentials made this structure. NEP89 quenched the two films, and PET-MAD relaxed them, and then, with every mass set to 25 u, melted the middle of the stack at 5000 K, held it at 3200 K for 4.5 ps, cooled it to 1400 K in 9 ps and then to 100 K, and relaxed it. r²SCAN in our DFT code at 500 eV (PAW, Γ point, dipole correction) then relaxed it for up to 12 steps, towards 0.12 eV/Å. Atoms tagged 0 stayed where the potentials put them, and those tagged 2 moved as one body. The undoped stacks' and crystalline oxides' values were calculated beforehand in our DFT code, with the same PAW files. A threshold shift is the vacuum step of a blank, which is the same stack with a layer of HfO₂, less this stack's. The learned potential is poor for open 4f shells, so it melted Y in place of Tb, and only the DFT relaxation tells the two apart. There Tb is trivalent, with its 4f electrons held in the core, so their levels are left out of the gap.", "check_against_measurements": "This method missed its check: for six elements, differences between mean shifts were 0.32 V off, where 0.25 was allowed and predicting no change gives 0.44. That supports a large change's direction, and not its size. The other quantities are unchecked. No measured shift was compared for Tb.", "limits": "There is no silicon channel, gate metal or fixed charge, and the layer was put at the interface by hand. The potentials have no explicit long-range electrostatics. PET-MAD's energies favour large dipoles more than r²SCAN's do, so it probably exaggerates differences between layers. The slab's free faces can set its gap. The melt's height is fixed by an assumed volume for each oxide, which the added thickness mostly repeats.", "note": "This is one small glass. Its step scatters from glass to glass by 0.6 to 1.2 V, depending on the layer, so only the mean of many is a prediction. A state's shares are as our DFT code divides it among the atoms, and another division would give other shares.", "caution": "Some of these results are doubtful; see the notes after them.", "zero_of_the_shifts": "The blank only adds HfO₂ to HfO₂, which should shift nothing, yet its vacuum step lies 0.26 ± 0.05 V from that of the stack with no layer, for an unknown cause. So the zero of these shifts is unsure by about that much, and those from the blank were mostly more negative than the measured ones.", "threshold_shift_of_all_cells_V": {"mean": -0.387, "standard_error": 0.08, "cells": 128, "mean_from_the_stack_with_no_layer": -0.123}, "r2SCAN": {"vacuum_step_hafnia_less_silica_eV": -0.803, "slab_gap_eV": 4.2, "highest_filled_state_shares": {"O": 0.96, "Si": 0.0, "Hf": 0.04, "Tb": 0.0}, "lowest_empty_state_shares": {"O": 0.58, "Si": 0.06, "Hf": 0.06, "Tb": 0.31}, "threshold_shift_V": -1.022, "largest_force_left_eV_per_angstrom": 0.113, "dopants": {"Tb": {"effective_coordination_number": 4.9, "oxygen_bond_angstrom": 2.254, "share_of_its_oxygens_on_Si": 0.38, "share_of_its_oxygens_on_Hf": 0.59}}, "Si_O_Si_bridges": 43, "oxygens_on_one_Si": 10, "O_O_bonds": 0}, "structure_from_the_learned_potentials": {"cell_angstrom": [10.5, 10.5, 29.0], "elements": "O Si O O O O O O Si Si O O O Si O O O Si O O Si O O O Si Si O Si Si Si Si O O O O O O Si Si O Si O Si O O O O O Si Si O O O Si O O O Si O O Si O Si O O Si Si O O O O O Hf O O O Hf O O O O O O O O O Hf O Hf O O O O O O O Hf O O O O O Hf O Hf O O O Hf O Hf Hf Hf O O O Hf O Hf Hf O O O Hf Hf O Hf O Hf O O Hf O O O Hf O Hf Hf Hf O Hf O O O O Tb Tb Tb O O Tb Tb O O O O O Tb Tb O Tb O O", "tags": "11000011000111110101000110110001100010001001010111000100100101010110100021211122221122221212212211122111121222221212111121122122212211111212211111111111111111111111", "positions_angstrom": [[10.151, 4.786, 13.852], [0.842, 1.088, 9.227], [7.84, 9.416, 5.601], [8.157, 5.403, 7.391], [1.144, 0.239, 5.848], [3.814, 4.537, 5.589], [6.198, 8.804, 10.403], [6.654, 0.83, 9.686], [5.002, 1.686, 6.124], [2.759, 5.348, 6.551], [5.724, 2.92, 5.378], [3.26, 1.109, 11.479], [4.216, 10.219, 9.43], [3.082, 10.188, 10.575], [8.018, 5.497, 12.708], [6.02, 7.168, 12.598], [7.448, 3.324, 8.899], [9.28, 6.125, 13.626], [1.737, 1.59, 7.97], [3.369, 3.793, 14.922], [8.158, 5.497, 5.763], [0.932, 2.723, 5.65], [3.029, 6.828, 5.97], [9.29, 4.705, 9.864], [9.749, 8.512, 11.736], [9.995, 9.21, 8.654], [9.86, 8.485, 10.112], [2.332, 2.452, 11.488], [6.322, 9.556, 6.167], [4.019, 7.942, 6.586], [8.679, 4.283, 8.441], [5.023, 5.542, 10.0], [10.072, 7.118, 12.558], [1.177, 5.092, 6.45], [6.14, 9.698, 7.785], [0.122, 8.522, 5.605], [1.77, 2.63, 13.006], [4.744, 5.787, 8.448], [5.435, 4.437, 5.832], [9.903, 0.354, 8.703], [6.411, 5.638, 13.072], [5.652, 0.36, 5.507], [0.051, 3.935, 6.228], [6.239, 5.297, 14.638], [9.838, 3.474, 7.623], [5.243, 2.92, 10.112], [8.956, 8.503, 7.641], [1.613, 10.377, 9.963], [2.524, 2.481, 14.507], [6.242, 2.268, 9.027], [4.578, 7.365, 8.022], [5.369, 8.294, 5.754], [9.338, 4.465, 5.274], [6.52, 8.605, 11.988], [8.583, 6.984, 5.363], [2.973, 9.179, 6.495], [0.996, 2.287, 10.456], [1.333, 9.26, 6.452], [5.412, 1.902, 7.669], [3.161, 3.82, 11.176], [9.041, 8.372, 6.019], [3.222, 9.013, 11.622], [1.845, 1.586, 6.35], [8.141, 8.73, 12.123], [5.596, 4.886, 7.394], [4.73, 4.209, 10.9], [5.82, 9.972, 9.33], [3.397, 1.702, 5.941], [10.364, 9.808, 12.417], [3.217, 5.222, 8.134], [0.969, 8.95, 8.009], [6.674, 5.241, 5.134], [6.44, 7.836, 23.44], [1.272, 2.39, 15.565], [10.396, 6.098, 23.813], [1.072, 6.409, 15.932], [7.917, 9.612, 18.485], [9.173, 2.354, 16.196], [2.338, 9.594, 23.861], [5.142, 9.585, 23.81], [2.656, 4.339, 22.037], [10.437, 4.35, 21.85], [6.385, 9.518, 19.79], [9.192, 2.535, 20.165], [2.338, 6.088, 23.854], [7.912, 0.84, 22.049], [6.438, 0.837, 23.437], [7.584, 9.59, 23.866], [0.081, 0.88, 16.416], [10.443, 0.841, 21.853], [9.17, 4.193, 17.965], [10.388, 2.601, 23.804], [2.662, 0.839, 22.045], [4.154, 8.591, 17.967], [5.193, 7.831, 21.852], [7.915, 7.844, 22.056], [2.475, 9.718, 18.53], [1.306, 4.154, 18.122], [4.0, 0.868, 18.156], [5.186, 4.336, 21.844], [2.332, 2.593, 23.855], [4.131, 3.929, 17.923], [5.406, 1.014, 19.715], [1.142, 9.742, 20.003], [7.604, 2.729, 17.529], [10.445, 7.855, 21.861], [4.724, 6.119, 16.488], [7.909, 4.345, 22.044], [3.776, 6.088, 22.327], [7.579, 2.59, 23.855], [9.027, 6.094, 22.34], [1.188, 4.342, 23.433], [10.334, 4.18, 19.614], [5.191, 0.832, 21.849], [9.782, 6.085, 20.146], [5.141, 6.081, 23.805], [5.031, 7.916, 19.723], [6.618, 4.522, 17.414], [0.008, 7.932, 19.697], [5.432, 4.66, 19.32], [5.137, 2.589, 23.802], [9.235, 8.024, 18.04], [3.854, 9.669, 20.23], [1.194, 7.844, 23.443], [1.189, 0.843, 23.438], [1.614, 7.758, 18.504], [3.778, 9.589, 22.332], [7.584, 6.087, 23.864], [9.022, 2.594, 22.33], [4.117, 6.088, 20.166], [10.394, 9.602, 23.824], [3.773, 2.59, 22.326], [9.603, 10.131, 15.237], [1.235, 2.627, 20.142], [6.861, 8.895, 16.879], [5.036, 4.13, 15.994], [6.43, 2.854, 19.441], [6.434, 4.338, 23.432], [0.028, 0.948, 19.807], [9.031, 9.594, 22.344], [2.663, 7.842, 22.048], [2.64, 2.692, 18.687], [1.415, 1.112, 18.15], [6.791, 0.81, 18.072], [6.082, 2.358, 16.112], [8.764, 6.817, 15.007], [10.308, 8.123, 16.133], [6.831, 6.685, 16.667], [9.656, 3.772, 11.793], [5.528, 4.536, 12.265], [4.119, 8.922, 15.266], [3.022, 7.362, 16.469], [3.898, 9.918, 13.428], [3.968, 2.516, 20.207], [9.156, 9.561, 20.214], [3.47, 1.183, 14.59], [1.454, 9.588, 16.614], [8.753, 2.073, 12.406], [8.62, 0.245, 13.318], [0.134, 4.361, 16.183], [6.06, 9.847, 12.928], [5.23, 10.429, 16.514], [6.339, 6.559, 18.945], [9.426, 0.5, 18.086]]}, "structure_after_r2SCAN": {"cell_angstrom": [10.5, 10.5, 29.0], "elements": "O Si O O O O O O Si Si O O O Si O O O Si O O Si O O O Si Si O Si Si Si Si O O O O O O Si Si O Si O Si O O O O O Si Si O O O Si O O O Si O O Si O Si O O Si Si O O O O O Hf O O O Hf O O O O O O O O O Hf O Hf O O O O O O O Hf O O O O O Hf O Hf O O O Hf O Hf Hf Hf O O O Hf O Hf Hf O O O Hf Hf O Hf O Hf O O Hf O O O Hf O Hf Hf Hf O Hf O O O O Tb Tb Tb O O Tb Tb O O O O O Tb Tb O Tb O O", "tags": "11000011000111110101000110110001100010001001010111000100100101010110100021211122221122221212212211122111121222221212111121122122212211111212211111111111111111111111", "positions_angstrom": [[10.02, 5.04, 13.722], [0.79, 1.133, 9.2], [7.84, 9.416, 5.601], [8.157, 5.403, 7.391], [1.144, 0.239, 5.848], [3.814, 4.537, 5.589], [6.038, 8.831, 10.332], [6.615, 0.849, 9.696], [5.002, 1.686, 6.124], [2.759, 5.348, 6.551], [5.724, 2.92, 5.378], [3.164, 1.274, 11.357], [4.15, 10.352, 9.329], [3.032, 10.304, 10.488], [7.899, 5.766, 12.602], [5.816, 7.309, 12.546], [7.448, 3.324, 8.899], [9.15, 6.386, 13.53], [1.737, 1.59, 7.97], [3.118, 4.237, 14.687], [8.158, 5.497, 5.763], [0.932, 2.723, 5.65], [3.029, 6.828, 5.97], [9.283, 4.785, 9.827], [9.622, 8.679, 11.678], [9.995, 9.21, 8.654], [9.832, 8.497, 10.087], [2.239, 2.616, 11.357], [6.322, 9.556, 6.167], [4.019, 7.942, 6.586], [8.679, 4.283, 8.441], [5.061, 5.585, 9.986], [10.026, 7.362, 12.542], [1.177, 5.092, 6.45], [6.14, 9.698, 7.785], [0.122, 8.522, 5.605], [1.587, 2.878, 12.827], [4.744, 5.787, 8.448], [5.435, 4.437, 5.832], [9.903, 0.354, 8.703], [6.31, 5.814, 13.025], [5.652, 0.36, 5.507], [0.051, 3.935, 6.228], [6.164, 5.558, 14.595], [9.838, 3.474, 7.623], [5.248, 2.966, 10.128], [8.956, 8.503, 7.641], [1.54, 10.428, 9.956], [2.294, 2.89, 14.376], [6.227, 2.294, 9.035], [4.578, 7.365, 8.022], [5.369, 8.294, 5.754], [9.338, 4.465, 5.274], [6.38, 8.69, 11.909], [8.583, 6.984, 5.363], [2.973, 9.179, 6.495], [0.918, 2.388, 10.344], [1.333, 9.26, 6.452], [5.412, 1.902, 7.669], [3.128, 3.938, 11.055], [9.041, 8.372, 6.019], [3.237, 9.181, 11.571], [1.845, 1.586, 6.35], [7.998, 8.768, 11.998], [5.596, 4.886, 7.394], [4.725, 4.272, 10.89], [5.745, 10.028, 9.29], [3.397, 1.702, 5.941], [10.121, 10.061, 12.26], [3.217, 5.222, 8.134], [0.969, 8.95, 8.009], [6.674, 5.241, 5.134], [5.895, 8.428, 23.164], [1.001, 2.853, 15.377], [9.851, 6.69, 23.537], [0.84, 6.891, 15.653], [7.409, 10.138, 18.218], [8.847, 2.923, 16.127], [1.793, 10.186, 23.584], [4.598, 10.177, 23.533], [2.112, 4.93, 21.76], [9.892, 4.942, 21.574], [5.875, 10.072, 19.543], [8.663, 3.11, 19.759], [1.794, 6.68, 23.578], [7.368, 1.432, 21.773], [5.894, 1.429, 23.16], [7.04, 10.182, 23.59], [-0.322, 1.386, 16.164], [9.898, 1.433, 21.577], [8.723, 4.946, 17.693], [9.844, 3.193, 23.528], [2.117, 1.431, 21.769], [3.613, 9.088, 17.756], [4.648, 8.423, 21.575], [7.37, 8.436, 21.779], [1.972, 10.258, 18.252], [0.873, 4.771, 17.95], [3.525, 1.431, 17.91], [4.641, 4.928, 21.568], [1.788, 3.185, 23.579], [3.66, 4.494, 17.689], [4.916, 1.549, 19.485], [0.636, 10.284, 19.734], [7.235, 3.285, 17.446], [9.9, 8.447, 21.584], [4.547, 6.647, 16.208], [7.364, 4.937, 21.767], [3.232, 6.68, 22.051], [7.035, 3.182, 23.579], [8.482, 6.686, 22.063], [0.644, 4.934, 23.157], [9.854, 4.781, 19.357], [4.647, 1.424, 21.572], [9.254, 6.667, 19.906], [4.597, 6.673, 23.529], [4.548, 8.459, 19.47], [6.175, 5.012, 17.381], [-0.561, 8.512, 19.442], [4.915, 5.168, 19.174], [4.593, 3.181, 23.526], [8.649, 8.462, 17.79], [3.344, 10.248, 19.964], [0.65, 8.436, 23.167], [0.644, 1.434, 23.162], [0.923, 8.366, 18.092], [3.233, 10.181, 22.056], [7.04, 6.679, 23.588], [8.477, 3.186, 22.054], [3.561, 6.666, 19.894], [9.85, 10.194, 23.548], [3.228, 3.182, 22.049], [9.209, 10.569, 15.046], [0.721, 3.185, 19.897], [6.343, 9.391, 16.681], [4.728, 4.638, 15.844], [5.926, 3.367, 19.306], [5.89, 4.93, 23.156], [-0.46, 1.504, 19.53], [8.486, 10.186, 22.068], [2.118, 8.433, 21.772], [2.153, 3.259, 18.446], [0.938, 1.673, 17.924], [6.369, 1.37, 17.902], [5.774, 2.882, 15.988], [8.628, 7.041, 14.928], [10.084, 8.586, 16.054], [6.712, 7.115, 16.646], [9.679, 3.912, 11.773], [5.457, 4.632, 12.279], [3.828, 9.408, 15.068], [2.803, 7.815, 16.148], [3.852, 10.353, 13.25], [3.466, 3.126, 19.95], [8.631, 10.118, 19.952], [3.3, 1.625, 14.5], [1.116, 10.224, 16.31], [8.547, 2.334, 12.314], [8.292, 0.44, 13.089], [-0.223, 4.896, 15.997], [6.003, 10.023, 12.776], [4.791, 11.059, 16.299], [5.881, 7.077, 18.829], [9.016, 0.905, 17.8]]}, "notes_on_the_results": {"known_limit": "Where our DFT code holds a lanthanide's 4f shell in the core, it uses pslibrary's PAW files with an added f projector. That projector was set by agreement with VASP, so a repeat in VASP isn't wholly independent. "}, "run_times": ["melt and quench of 2 cells with the learned potential PET-MAD, 64 runs (164 atoms): 2,140 to 5,360 s each on 4 vCPUs (AMD EPYC, Intel Xeon).", "r²SCAN relaxation in our DFT code, 128 runs (164 atoms): 125 to 1,209 s each on 16 vCPUs (AMD EPYC, Intel Xeon).", "HSE06 single point in our DFT code, 4 runs (164 atoms): 485 to 1,834 s each on 16 vCPUs (AMD EPYC, Intel Xeon)."]}